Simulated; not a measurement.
{"step": "Al(C2H5)2* → Al(C2H5)* + C2H5*", "face": "CoAl(110)", "about": "Part of a network of reactions for the thermal atomic layer deposition of CoAl on itself. The slab was cut from the crystal at rev-vdW-DF2's lattice (a = 2.839 Å), and is 6.2 Å thick, with its lowest 50% of atoms held and Al and Co outermost. It's the face that NiAl and RhAl have lowest in rev-vdW-DF2, and its surface energy is 5% above that of CoAl's own lowest, (210), at the middle of the film's range of chemical potentials. In rev-vdW-DF2's tests of this slab with Cl, CO and an adatom, a finer k-mesh than the energies' moved an energy of adsorption by up to 0.02 eV (0.8%), a wider cell (where the site was the same) by 0.006 eV (0.3%), and more held layers by 0.04 eV (1.9%), where the percentages are of those energies' mean size. The clean slab has no moment in rev-vdW-DF2, but r²SCAN+rVV10 has a magnetic state that is 41 meV an atom lower, which isn't used.", "method": "Plane-wave PAW DFT in our DFT code. rev-vdW-DF2 made the structures and vibrations, from starts that learned potentials proposed, and r²SCAN+rVV10, optB88-vdW and RPBE are single points on those structures. optB88-vdW is close kin to rev-vdW-DF2, so their agreement shows little, and RPBE has no dispersion, so it binds large fragments too weakly. A star marks what is adsorbed. Each fragment is alone in its cell on a clean face, where a film that grows is crowded and rough. Energies are electronic, with no zero-point energy unless they say so. The slab is Al32Co32, with its lowest 32 atoms held, in a cell of 0.91 nm² by 25 Å, with a dipole correction. Its k-mesh is 2×2 shifted for structures and 3×3 shifted for energies, which are extrapolated from a Gaussian smearing of 0.2 eV. Each energy had a search for lower electronic states. rev-vdW-DF2's also tested for a magnet, and the other methods have spin only where it found one. Wavenumbers are with the slab held still, so by the reduced mass the stretch of a bond to one of its atoms is too low, by up to about half where that atom is much the lighter. Reactants and products are each at their lowest found, and apart, from runs that aren't among those timed here. Atoms count as bonded within 1.22 times the sum of their covalent radii plus 0.1 Å, and hollows of different stacking aren't told apart.", "search": "The learned potential PET-MAD began 18 scans and 40 guesses with the bonds half made, and refined the lowest, which it also tried at 24 other places. Another learned potential climbed from 32 copies of the lowest tops. DFT tried 3 of the lowest paths, and a lower one may exist. Moves between sites and conformers are taken to be faster than the step. One calculator jumped between all these structures, which is the likely cause of any warning on its trajectory's energy.", "known_errors": ["Against 15 barriers of small molecules on Ru, Rh, Ir and NiAl, derived from measurements (three are those of functionals that match molecular beams, one of them RPBE), the mean absolute error was 0.41 eV (46% of the mean size) in rev-vdW-DF2, 0.50 (55%) in r²SCAN+rVV10, 0.35 (39%) in optB88-vdW and 0.16 (18%) in RPBE. On average rev-vdW-DF2 put the 7 from the gas 0.56 eV (77%) too low, the 5 splittings on the surface 0.29 eV (31%) too low and the 3 recombinations 0.28 eV (22%) too high. In rev-vdW-DF2, 29 differences between them of over 0.2 eV (0.87 on average) were 58% off, and 86% had the right sign. So rev-vdW-DF2 missed our pass mark (0.2 eV and 25%, with differences under 50% off and 85% right in sign). RPBE met it. Trends between faces are barely tested. No measured case had a halogen, a precursor or a large ligand, or was on Mo or a silicide.", "In all 26 whole reactions that were checked against tabulated enthalpies (of metal halides, carbonyls and RuO₄), all four methods put the way from the gaseous precursor to the film too far uphill, by a mean 1.6 to 1.9 eV a molecule (47% to 57% of the mean size). Their spread doesn't show this error, and how it's shared among the steps is unknown.", "A random 162 steps were searched again on PET-MAD alone, about three times as hard and from another seed. In rev-vdW-DF2 its top was over 0.1 eV lower (about 14% of a typical barrier) in 24, and that much higher in 11. Only 10 of the lower ones were converged saddles that lead to the products, and those were at most 0.5 eV lower.", "As a test of the program alone, VASP made r²SCAN+rVV10 single points on the same structures for 1099 steps of smaller fragments without spin. Its barriers differed from our DFT code's by a mean 0.004 eV (0.6% of their mean size), and by at most 0.03."], "outcome": "The top is a saddle that was converged on DFT's forces, with a negative curvature along its mode. DFT relaxations from its two sides gave the structures before and after it. Those could stop at 0.05 eV/Å, so either may be a shelf and no true minimum.", "top_above_the_reactants_eV": {"rev-vdW-DF2": 0.01, "r²SCAN+rVV10": 0.02, "optB88-vdW": 0.02, "RPBE": 0.03, "range": "0.02 eV, of values near zero (0.01 eV without RPBE)"}, "reaction_energy_eV": {"rev-vdW-DF2": -0.44, "r²SCAN+rVV10": -0.52, "optB88-vdW": -0.36, "RPBE": -0.45, "range": "0.16 eV, 36% of their mean size (0.16 eV without RPBE)", "signs": "agree"}, "rates": {"about": "By transition-state theory, at kT/h over the highest in free energy of the top and the two sides, with no tunnelling, diffusion or count of equivalent paths. Where two fragments meet, a constant is per site, and is to be multiplied by both coverages. The adsorbate's atoms vibrate harmonically on a rigid slab, with imaginary modes and those under 50 cm⁻¹ raised to that, which understates the entropy of what is loosely bound.", "°C": [200, 300, 400], "forward": {"rev-vdW-DF2_zero_point_change_to_the_top_eV": -0.01, "rev-vdW-DF2_prefactor_over_the_top_at_300_°C_per_s": "2.4e+12", "log10_rate_constant_per_s": {"rev-vdW-DF2": [12.4, 12.4, 12.4], "r²SCAN+rVV10": [12.3, 12.3, 12.3], "optB88-vdW": [12.3, 12.3, 12.4], "RPBE": [12.2, 12.2, 12.3], "range": [0.2, 0.2, 0.1], "range_without_RPBE": [0.1, 0.1, 0.1]}}, "backward": {"rev-vdW-DF2_zero_point_change_to_the_top_eV": 0.03, "rev-vdW-DF2_prefactor_over_the_top_at_300_°C_per_s": "1.9e+12", "log10_rate_constant_per_s": {"rev-vdW-DF2": [7.2, 8.1, 8.7], "r²SCAN+rVV10": [6.1, 7.2, 8.0], "optB88-vdW": [7.9, 8.6, 9.2], "RPBE": [6.8, 7.8, 8.5], "range": [1.8, 1.4, 1.2], "range_without_RPBE": [1.8, 1.4, 1.2]}}}, "in_rev-vdW-DF2": {"apart": {"Al(C2H5)2*": "Al to 2 Al and 2 Co; C to 1 Co", "Al(C2H5)*": "Al to 2 Al and 2 Co", "C2H5*": "C to 1 Al and 2 Co"}, "along_the_path": {"before": {"eV_against_the_top_on_the_structures_mesh": -0.01, "parting_Al1–C9_Å": 2.26, "bonded": "Al to 2 Al and 2 Co; C to 1 Co"}, "top": {"eV_against_the_top_on_the_structures_mesh": 0.0, "parting_Al1–C9_Å": 2.4, "bonded": "Al to 2 Al and 2 Co; C to 1 Co"}, "after": {"eV_against_the_top_on_the_structures_mesh": -0.26, "parting_Al1–C9_Å": 3.1, "bonded": "Al to 2 Al and 2 Co; C to 2 Co; H to 1 Co"}}, "at_the_top": {"bonds_to_the_slab_Å": {"Al1–Co(s)": [2.31, 2.41], "Al1–Al(s)": [2.76, 2.85], "C9–Co(s)": [2.14]}, "own_bonds_Å": {"Al1–C2": 1.98, "C2–C5": 1.54, "Al1–C9": 2.4, "C9–C12": 1.54}, "bader_charge_e": 0.59, "bader_charges_e": {"Al1": 1.74, "C2": -0.66, "C5": 0.03, "C9": -0.4, "C12": 0.01}, "work_function_eV": {"clean": 5.0, "with_it": 4.36}, "d_band_centre_of_the_bonded_atoms_when_clean_eV": -0.72, "largest_move_of_a_slab_atom_Å": 0.28, "wavenumbers_cm-1": "40i 27 46 83 104 133 160 173 198 228 232 258 287 368 535 581 606 880 902 935 943 954 984 1144 1164 1184 1214 1364 1373 1384 1389 1415 1430 1440 1450 2750 2876 2891 2918 2920 2934 2955 2967 2977 2987", "structure_Å": "Al1 0.00 0.00 1.81; C2 0.04 0.60 3.69; H3 -0.95 0.41 4.14; H4 0.75 -0.03 4.25; C5 0.41 2.08 3.84; H6 1.40 2.30 3.40; H7 -0.31 2.74 3.33; H8 0.44 2.39 4.90; C9 -1.23 -2.04 2.09; H10 -1.77 -1.29 2.70; H11 -2.03 -2.81 1.95; C12 -0.14 -2.71 2.94; H13 -0.50 -2.90 3.97; H14 0.17 -3.68 2.51; H15 0.80 -2.13 3.03; Al(s) -1.74 0.98 -0.10; Al(s) 1.63 -1.39 -0.07; Co(s) -0.89 -1.42 0.07; Co(s) 0.76 0.94 -0.17"}}, "run_times": ["a search for a fragment's poses with the learned potential PET-MAD (79 atoms): 964 s on 16 vCPUs (AMD EPYC).", "a search for a step's saddles with the learned potential PET-MAD (79 atoms): 1,045 s on 16 vCPUs (AMD EPYC).", "rev-vdW-DF2 search for a saddle and its ends in our DFT code, with the learned potential PET-MAD choosing the steps, 2 runs (79 atoms): 301 to 484 s each on 16 vCPUs (AMD EPYC).", "rev-vdW-DF2 relaxation of a slab in our DFT code (64 atoms): 17 s on 16 vCPUs (AMD EPYC).", "rev-vdW-DF2 single point on a slab in our DFT code, with a search for lower electronic states, 3 runs (64 to 79 atoms): 11 to 354 s each on 16 vCPUs (AMD EPYC).", "r²SCAN+rVV10 single point on a slab in our DFT code, with a search for lower electronic states, 2 runs (64 to 79 atoms): 66 to 148 s each on 16 vCPUs (AMD EPYC).", "optB88-vdW single point on a slab in our DFT code, with a search for lower electronic states, 2 runs (64 to 79 atoms): 23 to 59 s each on 16 vCPUs (AMD EPYC).", "RPBE single point on a slab in our DFT code, with a search for lower electronic states, 2 runs (64 to 79 atoms): 18 to 37 s each on 16 vCPUs (AMD EPYC).", "searches for saddles and their ends with a learned potential, and not DFT (79 atoms): 30 s on one shared H100.", "rev-vdW-DF2 force constants of an adsorbate by finite differences in our DFT code, 3 runs (79 atoms): 406 to 413 s each on 16 vCPUs (AMD EPYC)."]}